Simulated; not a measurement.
{"formula": "Sc2Bi", "space_group": "P4/nmm", "property": "a calculation that gave no result", "of": {"calculation": "magnetocrystalline anisotropy", "settings": {"functional": "r2SCAN", "self-consistent": false}}, "method": {"name": "magnetocrystalline anisotropy, for the crystal as relaxed in r²SCAN", "program": "dft"}, "notes": ["The remaining notes are on the crystal's structure and ground state.", "r²SCAN can give a metal moments that are too large, or that the real one lacks, and can choose the wrong order."], "caution": "The crystal's structure or ground state is in some doubt; see the notes after the results.", "structure": {"origin_choice": 2, "cell": {"a": 4.296, "c": 7.986}, "sites": [["Sc", "2a", 0.75, 0.25, 0], ["Sc", "2c", 0.25, 0.25, 0.3389], ["Bi", "2c", 0.25, 0.25, 0.7158]], "relaxed_in": "r²SCAN", "starting_structure": "a calculated one from the Open Quantum Materials Database"}, "ground_state": {"method": "r²SCAN", "program": "dft", "energy_above_hull_meV_per_atom": 0, "magnetic_order": "ferromagnetic", "kind_of_order_is_decided_in_this_method": false}, "notes_on_the_results": {"notes": ["The anisotropy is not settled, since the spins' response to spin–orbit coupling could not be solved.", "The remaining notes are on the crystal's structure and ground state.", "The magnetic order is undecided, since the lowest states are too close to rank with confidence."]}, "run_times": {"this_calculation": ["r²SCAN single point with force-theorem magnetic anisotropy, stopped by an error (6 atoms, 405 k-points, spin-polarised): 19 s on 16 vCPUs (AMD EPYC)."]}}